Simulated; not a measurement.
{"fragment": "AlH3", "formula": "AlH3", "face": "Ir(111)", "about": "Part of a network of reactions for the thermal atomic layer deposition of Ir on itself. The slab was cut from the crystal at rev-vdW-DF2's lattice (a = 3.859 Å), and is 11.1 Å thick, with its lowest 67% of atoms held. In rev-vdW-DF2's tests of this slab with Cl, CO and an adatom, a finer k-mesh than the energies' moved an energy of adsorption by up to 0.02 eV (1.0%), a wider cell (where the site was the same) by 0.05 eV (2.3%), and more held layers by 0.06 eV (2.9%), where the percentages are of those energies' mean size.", "method": "Plane-wave PAW DFT. rev-vdW-DF2 made the structures and vibrations, from starts that learned potentials proposed, and r²SCAN+rVV10, optB88-vdW and RPBE are single points on those structures. optB88-vdW is close kin to rev-vdW-DF2, so their agreement shows little, and RPBE has no dispersion, so it binds large fragments too weakly. A star marks what is adsorbed. Each fragment is alone in its cell on a clean face, where a film that grows is crowded and rough. Energies are electronic, with no zero-point energy unless they say so. The slab is Ir96, with its lowest 64 atoms held, in a cell of 1.03 nm² by 27.5 Å, with a dipole correction. Its k-mesh is 2×2 shifted for structures and 3×3 shifted for energies, which are extrapolated from a Gaussian smearing of 0.2 eV. Each energy had a search for lower electronic states. rev-vdW-DF2's also tested for a magnet, and the other methods have spin only where it found one. Free molecules and solids were relaxed in rev-vdW-DF2 too, in cells and meshes of their own, and each method has one cutoff for them and the slab. Atoms count as bonded within 1.22 times the sum of their covalent radii plus 0.1 Å, and hollows of different stacking aren't told apart. Wavenumbers are with the slab held still, so by the reduced mass the stretch of a bond to one of its atoms is too low, by up to about half where that atom is much the lighter.", "search": "The learned potential PET-MAD relaxed 32 starts, which were made by docking it at random sites. Another learned potential relaxed 96 more starts. DFT relaxed 2 of the proposed structures.", "known_errors": ["Against 9 binding energies of H, O and small molecules on Ru, Rh and Ir, derived from measurements, the mean absolute error was 0.33 eV (29% of the mean size) in rev-vdW-DF2, 0.49 (43%) in r²SCAN+rVV10, 0.33 (29%) in optB88-vdW and 0.29 (25%) in RPBE. In rev-vdW-DF2, all of them were too strong. RPBE's error is mostly that of NH₃ and two alkanes, which it binds too weakly or not at all. In rev-vdW-DF2, 7 differences between them of over 0.2 eV (0.61 on average) were 25% off, and 100% had the right sign. So rev-vdW-DF2 missed our pass mark (0.2 eV and 25%, with differences under 50% off and 85% right in sign). Trends between faces are barely tested. No measured case had a halogen, a precursor or a large ligand, or was on Mo or a compound.", "In all 26 whole reactions that were checked against tabulated enthalpies (of metal halides, carbonyls and RuO₄), all four methods put the way from the gaseous precursor to the film too far uphill, by a mean 1.6 to 1.9 eV a molecule (47% to 57% of the mean size). Their spread doesn't show this error, and how it's shared among the steps is unknown.", "A random 75 early fragments were searched again, about three times as hard and from another seed. In rev-vdW-DF2 that found a state over 0.1 eV lower (3% of a mean formation energy) in 6 of them, by at most 0.8 eV. The larger ones among them had had about 50 to 65 starts on PET-MAD, where later ones have 112."], "first_starts_that_became_something_else_on_PET-MAD": {"AlH* + 2 H*": 16, "Al* + 3 H*": 16}, "adsorption_energy_eV": {"reaction": "AlH3(g) → AlH3*", "rev-vdW-DF2": -4.26, "r²SCAN+rVV10": -4.87, "optB88-vdW": -4.09, "RPBE": -3.64, "range": "1.23 eV, 29% of their mean size (0.78 eV without RPBE)", "signs": "agree"}, "formation_energy_eV": {"reaction": "Al(solid) + 1.5 H2(g) → AlH3*", "rev-vdW-DF2": -2.88, "r²SCAN+rVV10": -3.33, "optB88-vdW": -2.88, "RPBE": -2.34, "range": "0.99 eV, 35% of their mean size (0.45 eV without RPBE)", "signs": "agree"}, "desorption": {"about": "Whole, by detailed balance with an ideal gas, assuming that every collision sticks with no barrier, on 15 sites a nm². It may react sooner. The adsorbate's atoms vibrate harmonically on a rigid slab, with imaginary modes and those under 50 cm⁻¹ raised to that, which understates the entropy of what is loosely bound.", "°C": [200, 300, 400], "rev-vdW-DF2_zero_point_change_on_adsorbing_eV": 0.1, "free_energy_of_adsorption_at_10_Pa_eV": {"rev-vdW-DF2": [-3.01, -2.77, -2.53], "r²SCAN+rVV10": [-3.62, -3.38, -3.14], "optB88-vdW": [-2.84, -2.59, -2.36], "RPBE": [-2.39, -2.15, -1.91]}, "log10_rate_constant_per_s": {"rev-vdW-DF2": [-27.9, -20.2, -14.8], "r²SCAN+rVV10": [-34.4, -25.6, -19.4], "optB88-vdW": [-26.0, -18.7, -13.5], "RPBE": [-21.3, -14.8, -10.2], "range": [13.1, 10.8, 9.2], "range_without_RPBE": [8.4, 6.9, 5.9]}}, "in_rev-vdW-DF2": {"bonded": "Al to 3 Ir; H to 1 Ir (×2)", "bonds_to_the_slab_Å": {"Al1–Ir(s)": [2.46, 2.52, 2.53], "H2–Ir(s)": [1.63], "H4–Ir(s)": [1.63]}, "own_bonds_Å": {"Al1–H3": 1.58}, "bader_charge_e": 1.06, "bader_charges_e": {"Al1": 2.12, "H2": -0.19, "H3": -0.67, "H4": -0.19}, "work_function_eV": {"clean": 5.75, "with_it": 5.5}, "d_band_centre_of_the_bonded_atoms_when_clean_eV": -2.13, "largest_move_of_a_slab_atom_Å": 0.15, "wavenumbers_cm-1": "170 176 348 385 399 444 473 622 635 1915 1995 2000", "poses_and_their_eV_above_it_on_the_structures_mesh": [["Al to 3 Ir; H to 1 Ir (×2)", 0.0], ["Al to 3 Ir; H to 1 Ir (×2)", 0.07]], "structure_Å": "Al1 0.00 0.00 1.98; H2 1.85 -0.88 1.72; H3 -0.05 -0.03 3.56; H4 0.17 2.04 1.73; Ir(s) -1.31 -0.74 0.03; Ir(s) 0.12 1.72 0.13; Ir(s) 1.55 -0.75 0.13"}, "run_times": ["a search for a fragment's poses with the learned potential PET-MAD (100 atoms): 128 s on 16 vCPUs (AMD EPYC).", "relaxations with a learned potential, and not DFT (100 atoms): 18 s on one shared H100.", "rev-vdW-DF2 relaxation of a slab, 3 runs (96 to 100 atoms): 58 to 161 s each on 16 vCPUs (AMD EPYC, Intel Xeon).", "rev-vdW-DF2 single point on a slab, with a search for lower electronic states, 3 runs (96 to 100 atoms): 30 to 467 s each on 16 vCPUs (AMD EPYC).", "r²SCAN+rVV10 single point on a slab, with a search for lower electronic states, 2 runs (96 to 100 atoms): 206 to 297 s each on 16 vCPUs (AMD EPYC).", "optB88-vdW single point on a slab, with a search for lower electronic states, 2 runs (96 to 100 atoms): 52 to 113 s each on 16 vCPUs (AMD EPYC).", "RPBE single point on a slab, with a search for lower electronic states, 2 runs (96 to 100 atoms): 39 to 54 s each on 16 vCPUs (AMD EPYC).", "rev-vdW-DF2 force constants of an adsorbate by finite differences in the DFT code (100 atoms): 622 s on 16 vCPUs (AMD EPYC)."]}